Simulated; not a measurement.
{"formula": "CuAlTeS", "space_group": "Cc", "property": "point defect", "of": {"defect": "Si on Al's site"}, "method": {"name": "r²SCAN supercell at one k-point, searched from several starting structures in PBEsol, corrected for its size, and set against HSE06's band edges", "program": "VASP 6.6.1, with our DFT code for the band edges and the permittivity, and pydefect 0.10.1 for the correction"}, "notes": ["Charges from +1 to −3 were calculated, in a supercell of 48 atoms whose images lie 10.5 Å apart. There, at one mean-value k-point, away from Γ, VASP relaxed 17 defect structures with PBEsol, and then, with r²SCAN, the best at each charge that the defect held. A relaxation stops, often at its first step in the second functional, once it is predicted to gain under 4 meV more in the first or 8 meV in the second, and that gain is counted. One that runs out of steps may have up to 50 meV left. The size correction (after Kumagai and Oba) uses a static permittivity of 9.3 to 9.8 by axis.", "The remaining notes are on the crystal's structure and ground state.", "r²SCAN puts Cu's and Ag's filled d levels too high, so such a compound's gap is typically 0.6 to 1.1 eV too narrow, and can close."], "caution": "Some of these results are doubtful; see the notes after them.", "values": {"host_band_gap_eV": 2.48, "stable_charges": [1, 0, -1], "transition_levels": [{"charges": "+1/0", "above_valence_band_eV": 1.56, "below_conduction_band_eV": 0.92}, {"charges": "0/-1", "above_valence_band_eV": 1.57, "below_conduction_band_eV": 0.91}], "formation_energy_with_fermi_level_at_valence_band_top_eV": {"+1": 0.0, "0": 1.57, "-1": 3.14, "-2": 5.73, "-3": 8.35}, "formation_energy_with_fermi_level_in_mid_gap_eV": 1.25, "growth_for_these_energies": {"favours_the_defect": "most", "chemical_potentials_from_elements_at_0_K_eV": {"Si": -0.04, "Al": -1.22}, "in_equilibrium_with": ["the phases into which the crystal would decompose, in its place", "solid CuAlS₂ from the Materials Project", "solid CuAlTe₂ from the Materials Project", "solid Cu₄Si from our own calculations", "solid CuAl₅S₈ from the Materials Project", "solid Cu₃SiTe₄ from Alexandria"]}, "unpaired_electrons": {"+1": 0, "0": 1, "-1": 0}, "capture_of_a_carrier": {"charge_before": 0, "captures": "hole", "zero_phonon_line_eV": 1.56, "relaxation_energy_eV": 0.5, "mean_phonon_energy_meV": 26, "huang_rhys_factor": 19.2, "classical_barrier_to_nonradiative_capture_eV": 0.56, "emission_peak_if_radiative_eV": 1.06, "emission_width_at_300_K_eV": 0.4}}, "structure": {"cell": {"a": 8.003, "b": 8.001, "c": 6.83, "beta": 124.73}, "sites": [["Cu", "4a", 0, 0.1511, 0], ["Al", "4a", 0.0449, 0.3941, 0.4986], ["Te", "4a", 0.148, 0.121, 0.7497], ["S", "4a", 0.15, 0.3788, 0.249]], "relaxed_in": "r²SCAN", "starting_structure": "a calculated one from the Open Quantum Materials Database"}, "ground_state": {"method": "r²SCAN", "program": "our DFT code", "energy_above_hull_meV_per_atom": 45, "magnetic_order": "none"}, "notes_on_the_results": {"notes": ["Aligned by the mean electrostatic potential, HSE06's valence-band top lies 0.63 eV below r²SCAN's, and its conduction-band bottom 0.02 eV above r²SCAN's, whose gap is 1.83 eV with the supercell's settings. These values leave out spin–orbit coupling, which narrows the ground state's gap by 0.02 eV. Unless it is said below, a deep level stays put while those edges move, so its depth changes by that edge's shift.", "At a charge of +1, it has 2 S at 2.22 Å and 2 Te at 2.54 Å, where Al had 2 S at 2.30 Å and 2 Te at 2.61 Å. At a charge of 0, with one unpaired electron and 62% of the atoms' spin on one Si and two S, it has 2 S at 2.36 to 2.40 Å and 2 Te at 2.65 Å, where Al had 2 S at 2.30 Å and 2 Te at 2.61 Å. At a charge of −1, it has 1 S at 2.27 Å, 1 Cu at 2.46 Å, 2 Te at 2.59 to 2.62 Å and 1 Al at 2.64 Å, where Al had 2 S at 2.30 Å and 2 Te at 2.61 Å (of which 1 S is now 3.95 Å away), and lies 1.7 Å off the site.", "At a charge of −3 it or the atoms near it can rearrange, but the best such structure that was found misses being stable by 0.24 eV where it comes nearest: it has 1 Cu at 2.31 Å, 2 Te at 2.71 to 2.75 Å and 1 S at 2.73 Å, where Al had 2 S at 2.30 Å and 2 Te at 2.61 Å (of which 1 S is now 3.16 Å away), and lies 0.9 Å off the site, and one Cu atom has moved 0.9 Å towards the defect's site.", "These energies put the crystal 45 meV per atom above its competing phases of other formulas, so it is taken as level with them, which narrows the chemical potentials' range or fixes them.", "At a charge of 0 the defect can capture a hole from the valence-band top, which frees 1.56 eV. The atoms then move, by 3.5 amu^½ Å in mass-weighted distance, and give 0.50 eV to phonons, so the emission peaks at 1.06 eV. Of that relaxation, 0.04 eV is the correction for the cell's size, mostly for the ions' polarisation beyond it. The motion and its forces are only those within the cell. By the forces that set off that motion, the phonons' mean energy is 26 meV, and so the Huang–Rhys factor is 19. That makes the band 0.27 eV wide at half its height in the cold, and 0.40 eV at 300 K. The two states' parabolas cross 0.56 eV up, which is the classical barrier to capture without light. Any error in HSE06's gap passes into these energies. Stiff modes rule the phonons' mean energy, so the Huang–Rhys factor is a lower bound. In our tests in GaN, this method's emission peaks were 0.15 to 0.9 eV too low.", "The charge 0 is stable by only 0.01 eV, which is within this method's error, so it may not be stable at all. Only the nearest neighbours are listed, so longer bonds may be left out. HSE06 often makes so wide a gap too narrow, by a few tenths of an eV or, in the widest, by over 2 eV, so levels may lie further from one edge or both than is given, and one just inside the true gap may be missed. The edges' error also passes into the formation energies of charged states, and of those with a shallow or localised carrier."], "on_the_method": {"known_error": "Twenty donors' levels were 0.15 eV from measured ones on average, but the seven deeper than 0.1 eV were 0.4 off and the worst 1.4; formation energies were 0.5 eV off for Schottky and Frenkel pairs, nearly all in halides, and a like calculation of neutral oxygen vacancies was 0.8 eV off."}}, "run_times": {"this_property": ["Our DFT code, r²SCAN single point (8 atoms, 60 k-points): 6 s on 4 vCPUs (AMD EPYC 9R45).", "Our DFT code, HSE06 single point with band energies (8 atoms, 60 k-points, bands at 2 k-points): 96 s on 16 vCPUs (Intel Xeon).", "Our DFT code, r²SCAN single point with band energies (8 atoms, 5×5×5 k-mesh, bands at 4 k-points): 8 s on 4 vCPUs (AMD EPYC 9R45).", "Our DFT code, r²SCAN DFPT Γ-point phonons, permittivity and Born charges with their ground state (8 atoms, 80 k-points, 288-point k-mesh for the density and further k-points of its own for the field's response): 86 s on 16 vCPUs (AMD EPYC).", "pydefect, finite-size charge corrections, 20 runs: 1 to 3 s each on 4 vCPUs (AMD EPYC), summing to 41 s.", "Its runs, timed or not, include those on the perfect crystal, and any on an element, but not those behind its hull of competing phases."]}}